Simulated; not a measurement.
{"formula": "NbV2Te6", "space_group": "C2/m", "property": "magnetic ground state among collinear orders", "method": {"name": "r²SCAN+rVV10", "program": "dft", "known_error": "On metals of V to Ni other than oxides and halides in our tests, it told rightly whether a magnet has a net moment or is an antiferromagnet in 82 of 96, made strong magnets' net moments 14% too large on average, and gave moments to 13 of 22 that have no magnetic order. Its competing phases and elements may have used any of our builds. Put on one zero, their energies agreed within 0.13 meV per atom in nine of ten, but about one magnetic run in fifty ended in another state."}, "notes": ["The moments are spins alone, and a site's is that within a sphere whose radius is about 0.4 of its atom's shortest bond.", "A label such as Te1 counts that element's sites, in the structure's order.", "The values with spin–orbit coupling rest on a further run, with no atom moved and the spins started along c. All the others leave it out.", "Plain r²SCAN's moments in the antiferromagnetic metals that we tested were about right where the measured ones are large, but 1 to 2 μB too high where those are about 2 μB or less. Plain r²SCAN also gives moments, small or large, to many metals that have no magnetic order."], "caution": "Some of these results are doubtful; see the notes after them.", "values": {"magnetic_order": "antiferromagnetic", "kind_of_order_is_decided_in_this_method": true, "net_moment_μB_per_formula_unit": 0.0, "site_moments_μB": {"V": [1.66, -1.66], "Te1": [0.08, -0.08], "Te2": [0.11, -0.11]}, "with_spin_orbit": {"sizes_of_spin_moments_μB": {"V": 1.67}}, "without_it_on_the_same_k_points": {"sizes_of_spin_moments_μB": {"V": 1.65}}, "list_of_orders": [{"order": "the ground state's order (spins opposed in none of the V–V pairs at 3.66 Å, none at 4.13 Å, all at 6.22 Å and all at 6.40 Å)", "energy_meV_per_magnetic_atom": -1.7}, {"order": "spins opposed in none of the V–V pairs at 3.66 Å, none at 4.13 Å, all at 6.22 Å and none at 6.40 Å", "energy_meV_per_magnetic_atom": -0.9}, {"order": "parallel spins", "energy_meV_per_magnetic_atom": 0}, {"order": "spins opposed in none of the V–V pairs at 3.66 Å, none at 4.13 Å, none at 6.22 Å and all at 6.40 Å", "energy_meV_per_magnetic_atom": 5.6}, {"order": "spins opposed in all of the V–V pairs at 3.66 Å, half at 4.13 Å, all at 6.22 Å and all at 6.40 Å", "energy_meV_per_magnetic_atom": 57}]}, "structure": {"cell": {"a": 14.687, "b": 3.639, "c": 9.274, "beta": 108.65}, "sites": [["Nb", "2a", 0, 0, 0], ["V", "4i", 0.35, 0, 0.6895], ["Te", "4i", 0.0152, 0, 0.3102], ["Te", "4i", 0.2973, 0, 0.374], ["Te", "4i", 0.3528, 0, 0.9797]], "relaxed_in": "r²SCAN+rVV10", "starting_structure": "a calculated one, made by putting other elements into a structure from the Materials Project or the Crystallography Open Database and relaxing it with the learned potential PET-OMat"}, "ground_state": {"method": "r²SCAN+rVV10", "program": "dft", "energy_above_hull_meV_per_atom": 65}, "notes_on_the_results": {"notes": ["By their coarse meshes of k-points, the list's energies can be several meV off.", "Spins are parallel out to 4.21 Å, and opposed in all of the V–V pairs at 6.03 Å and in all at 6.46 Å. The spins form (100) layers 2.8 to 4.2 Å apart, two up and two down.", "This is the lowest state found from 20 collinear starts. The list's distances and energies, per V, are from rougher runs with fewer k-points, on the structure relaxed from parallel spins. With the two compared states relaxed and with the full k-points, this state lies 11.1 meV per V below parallel spins. The list leaves out further states, from +32 up."]}}